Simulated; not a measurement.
{"formula": "CoIr5", "space_group": "Amm2", "property": "plasma frequency and Fermi velocity", "method": {"name": "r²SCAN", "program": "The DFT code and BoltzTraP2 26.3.1", "known_error": "In our tests on 28 metals, its plasma frequencies missed the measured ones by 13% in the median and were mostly too high, most of all in the magnets Fe and FeSn, at 1.7 and 2.6 times the measured."}, "notes": ["BoltzTraP2 interpolated the bands from 1512 irreducible k-points. The sums over the Fermi surface are at 300 K, without spin–orbit coupling. The plasma frequency is Drude's, unscreened. All electrons are taken to have one mean free path λ, which isn't calculated. Correlations that make electrons heavier are left out.", "These are the figures of the magnetic order that is given, and can change much with that order.", "The remaining notes are on the crystal's structure and ground state.", "r²SCAN puts the magnetic metals Cr, Fe and Co too low in energy beside many of their compounds, so one that has been made can seem unstable, most of all where that element is among its competing phases.", "r²SCAN can give a metal moments that are too large, or that the real one lacks, and can choose the wrong order."], "caution": "The crystal's structure or ground state is in some doubt; see the notes after the results.", "structure": {"cell": {"a": 4.338, "b": 2.717, "c": 14.057}, "sites": [["Co", "2a", 0, 0, 0], ["Ir", "2a", 0, 0, 0.3358], ["Ir", "2a", 0, 0, 0.6628], ["Ir", "2b", 0.5, 0, 0.1072], ["Ir", "2b", 0.5, 0, 0.4454], ["Ir", "2b", 0.5, 0, 0.7777]], "relaxed_in": "r²SCAN", "starting_structure": "a calculated one from the Alexandria database"}, "values": {"plasma_frequency_eV": 5.12, "rms_fermi_velocity_1e5_m_per_s": 3.69, "resistivity_times_mean_free_path_1e-16_ohm_m2": 8.06, "lowest_plasma_frequency_eV": 3.66, "highest_plasma_frequency_eV": 6.6, "resistivity_times_mean_free_path_along_best_axis_1e-16_ohm_m2": 5.37, "resistivity_times_mean_free_path_along_worst_axis_1e-16_ohm_m2": 15.9}, "ground_state": {"method": "r²SCAN", "program": "dft", "energy_above_hull_meV_per_atom": 56, "magnetic_order": "antiferromagnetic"}, "notes_on_the_results": {"notes": ["The plasma frequency is 6.60 eV along b, 4.65 along a and 3.66 along c, with a root mean square of 5.12. On their own k-mesh, these sums have 1.02 states per eV and atom at the Fermi level.", "The resistivity times λ is 5.37 × 10⁻¹⁶ Ω m² along b, 8.14 along a and 15.9 along c, with a harmonic mean of 8.06.", "The remaining notes are on the crystal's structure and ground state.", "Another structure of this formula, one from Alexandria in space group Cmmm, lies 41 meV per atom below the crystal."]}, "run_times": {"this_property": ["r²SCAN single point with band energies, 11 runs (12 atoms, 540 k-points, spin-polarised): from 36 s (bands at 100 k-points) to 82 s (bands at 378 k-points) on 16 vCPUs, summing to 13 min.", "BoltzTraP2, band interpolation and Boltzmann transport, 4 runs (12 atoms): from 9 s (36 bands, 100 irreducible k-points) to 27 s (38 bands, 1,512 irreducible k-points) on 4 vCPUs (AMD EPYC), summing to 60 s.", "Together these used 3.4 vCPU-hours."]}}